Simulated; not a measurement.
{"film": "amorphous In–Ga–Zn oxide (In:Ga:Zn = 2:2:1)", "defect": "one added H", "method": "Plane-wave PAW DFT in VASP 6.6.1, with the potentials In_d, Ga_d_GW, Zn, O and H, at 450 eV, in a periodic amorphous cell of about 72 metal atoms, made self-consistent at the one k-point (¼, ¼, ¼). Each run begins with a rough one in PBEsol, which in a charged cell gives a BRMIX warning, as it starts from neutral atoms. Every run is a single point at a structure that r²SCAN relaxed in our DFT code, in a cell that a learned potential had quenched. A defect's structure is a minimum from a search about one site. It needn't be the lowest there, nor its charge the stable one. The cell has one defect for about 100 O, and a uniform background cancels any charge. Its O are matched to the perfect film's by the least movement, which also names any vacant site, and a distance from the defect is from the nearest of that site and its H. r²SCAN and LAK are meta-GGAs, and HSE06 is a screened hybrid. A quadrupole coupling, as NMR sees it, is C_Q = eQV_zz/h, where V_zz is the largest principal value in size of the electric field gradient at the nucleus, with the atoms at rest and no spin. η is that tensor's asymmetry, from 0 to 1, and near 1 the sign of C_Q means little. Q is 2.85783 for ²H, −25.58 for ¹⁷O, 772 for ¹¹⁵In, 107 for ⁷¹Ga and 122 for ⁶⁷Zn, in mb (Pyykkö, Mol. Phys. 116, 1328, 2018), the last good to 8%. The cores are frozen, so their polarisation is left out. The atoms described are any H, any hydroxyl's O, the nearest metal to any H on metal and, where electrons are trapped, the nearby metal or pair of metals whose spheres gain most s electrons in r²SCAN. Beside an H, those must also match the metals that hold the electrons in our DFT code. If that leaves no O or no metal, the most changed one is added, which is that within 4 Å whose 1s level the defect moves most, up or down. In, Ga and Zn count as bonded to O within 2.65, 2.35 and 2.5 Å, and to H within 2.45, 2.2 and 2.25, and H to O within 1.3.", "film's_making": "The film is modelled by 8 cubic, periodic and stoichiometric cells of 168 atoms, with no surface and no hydrogen of their own. A learned potential cooled each from a melt, at 10 K/ps from 1,900 to 700 K, at no pressure. r²SCAN relaxed the cells to zero pressure, though a cube keeps a shear stress of about 1 GPa, and aged them: it put a vacancy (neutral, and +2) or a proton at each O, or a hydride beside each metal atom, relaxed, undid that and relaxed again, and kept any form that was over 0.04 eV lower with no O–O or metal–metal bond. A wider search can still find lower ones. A sputtered or ALD film isn't made so, and its structure may differ.", "known_errors": "Against PySCF's r²SCAN with all electrons in 11 small molecules, the gradients at In, Ga and Zn were on average 10 to 12% too small with the usual potentials, and 2 to 4% with semicore ones, which free the next s and p shells. With either they were about 4% too small at O, and 3% too large at H. In four cells of amorphous InGaZnO₄, semicore potentials raised In's by 10%, Ga's by 9% and Zn's by 4%. No value here is corrected for that. In five defects' cells with the usual potentials, a cutoff of 600 eV or four k-points moved an element's in r²SCAN by under 1% on average. No larger cell was tried, and no second code has repeated a film.", "lab_check": "Against seven measured couplings of Zn, Ga and O in crystalline oxides and hydroxides, r²SCAN's median miss was 20%, which misses our bar of 15%, LAK's 20% and HSE06's 18%. r²SCAN's were 20 to 26% too small at three Ga, 43% at the one Zn, and up to 17% too large at three O. With semicore potentials, which we tried afterwards, its median miss was 18%. We found none at In or H, or in a film.", "series": "Quadrupole couplings: added H atoms in amorphous In–Ga–Zn oxide (In:Ga:Zn = 2:2:1)", "cell": {"name": "cell 3, site 73", "atoms_with_no_defect": "In28 Ga28 Zn14 O98", "side_Å": 12.84, "film's_density_g/cm³": 5.88}, "charge": "−1", "hydrogen_is": "H on metal", "atoms_within_4_Å_of_the_defect_or_described_below,_by_their_numbers_in_this_cell,_xyz_in_Å": "H 168: 0.00 0.00 0.00; In 4: -0.67 0.18 -1.79; In 24: -0.10 -1.96 0.24; O 136: -2.07 -1.31 -0.25; O 73: 1.92 -1.48 0.64; O 89: 1.30 1.66 -1.36; O 97: 0.35 -1.77 -2.02; O 132: -1.68 1.11 1.83; Ga 49: 1.53 -0.49 2.27; O 106: -1.65 1.94 -1.15; O 129: 0.04 -1.69 2.48; Ga 41: -1.56 2.50 0.62; O 163: 2.38 1.04 1.53; In 22: 1.90 2.74 0.30; Zn 67: 3.37 0.03 0.16; In 23: -3.12 -0.35 1.28; O 159: -0.03 3.54 0.71; Ga 33: 2.15 -1.83 -2.42; O 121: -2.15 -0.93 -2.91; O 151: 3.28 -0.34 -1.80; O 114: 0.81 0.73 3.68; Ga 45: 2.62 1.41 -2.53", "about_this_form": ["This form came from a search for H on metal, which usually isn't the lowest at this charge: in r²SCAN a hydroxyl beside a metal–metal bond is often lower."], "nuclei": [{"nucleus": "²H of atom 168", "is": "an H on metal", "neighbours_(and_how_many_O_each_metal_has)": "In at 1.92 Å (6 O), In at 1.98 Å (5 O); nearest O at 2.46 and 2.51 Å", "C_Q_MHz": {"r²SCAN": -0.032, "LAK": -0.033, "HSE06": -0.033}, "η": {"r²SCAN": 0.83, "LAK": 0.84, "HSE06": 0.83}}, {"nucleus": "¹⁷O of atom 136", "is": "the most changed O within 4 Å", "neighbours_(and_how_many_O_each_metal_has)": "In at 2.08 Å (6 O), In at 2.13 Å (5 O), In at 2.14 Å (6 O), In at 2.55 Å (6 O)", "from_the_defect_Å": 2.46, "in_the_perfect_film": "In at 2.11 Å (6 O), In at 2.16 Å (6 O), In at 2.27 Å (6 O), In at 2.39 Å (6 O)", "moved_from_there_Å": 0.39, "in_the_perfect_film_in_r²SCAN": {"C_Q_MHz": -2.12, "η": 0.4}, "C_Q_MHz": {"r²SCAN": 2.88, "LAK": 2.66, "HSE06": 3.07}, "η": {"r²SCAN": 0.21, "LAK": 0.25, "HSE06": 0.2}}, {"nucleus": "¹¹⁵In of atom 4", "is": "the nearest metal to an H on metal", "neighbours": "O at 2.12, 2.16, 2.21, 2.41, 2.50 and 2.55 Å; H at 1.92 Å; nearest metal Ga at 2.97 Å", "from_the_defect_Å": 1.92, "in_the_perfect_film": "O at 2.10, 2.11, 2.15, 2.27, 2.34 and 2.50 Å; nearest metal Ga at 2.97 Å", "moved_from_there_Å": 0.11, "in_the_perfect_film_in_r²SCAN": {"C_Q_MHz": -255, "η": 0.35}, "C_Q_MHz": {"r²SCAN": 306, "LAK": 304, "HSE06": 321}, "η": {"r²SCAN": 0.12, "LAK": 0.1, "HSE06": 0.11}}], "other_atoms_within_4_Å": {"columns": "the atom (and its neighbours), its distance from the defect in Å, C_Q in MHz in the perfect film in r²SCAN, the same here in r²SCAN, LAK and HSE06, and η here in r²SCAN", "rows": ["In 24 (5 O and 1 H, was 6 O) 1.98 -265 253 253 265 0.71", "O 73 (In2GaZn) 2.51 2.71 2.37 2.17 2.51 0.32", "O 89 (In2Ga) 2.51 5.59 5.28 4.95 5.49 0.07", "O 97 (In3Ga, was In2Ga) 2.71 3.86 -2.27 -2.11 -2.38 0.88", "O 132 (In2Ga) 2.72 5.34 6.09 5.78 6.31 0.57", "Ga 49 (5 O) 2.78 13.8 14.1 14.1 14.3 0.69", "O 106 (InGa2) 2.80 5.40 4.90 4.59 5.07 0.74", "O 129 (InGa2) 3.00 5.00 5.15 4.85 5.32 0.81", "Ga 41 (4 O) 3.01 12.9 14.0 14.2 14.8 0.85", "O 163 (In2GaZn) 3.01 -1.63 -1.69 -1.54 -1.86 0.64", "In 22 (6 O) 3.35 -137 117 115 124 0.75", "Zn 67 (5 O) 3.37 -13.6 18.5 18.9 19.0 0.81", "In 23 (6 O) 3.39 178 165 163 173 0.90", "O 159 (In2GaZn) 3.61 -1.60 -1.85 -1.74 -1.97 0.35", "Ga 33 (4 O) 3.71 18.0 20.1 20.2 20.8 0.32", "O 121 (In3Ga) 3.73 2.67 3.79 3.56 3.96 0.09", "O 151 (Ga3Zn) 3.76 2.18 1.85 1.80 1.91 0.90", "O 114 (InGa2Zn) 3.84 3.14 3.17 2.99 3.35 0.43", "Ga 45 (4 O) 3.91 28.0 30.2 30.4 31.6 0.17"]}, "run_times": ["r²SCAN ground state, with core levels and field gradients, in VASP, 2 runs (168 to 169 atoms): 393 to 775 s each on 16 vCPUs (AMD EPYC).", "LAK ground state, with core levels and field gradients, in VASP (169 atoms): 1,037 s on 16 vCPUs (AMD EPYC).", "HSE06 ground state, with core levels and field gradients, in VASP (169 atoms): 3,099 s on 16 vCPUs (Intel Xeon)."]}